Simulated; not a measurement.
{"formula": "LiCe4Ge4", "space_group": "Pnma", "property": "a calculation that gave no result", "of": {"calculation": "a calculation of field gradients", "settings": {"element": "Li", "spin_orbit": false}}, "method": {"name": "a calculation of field gradients, for the crystal as relaxed in r²SCAN", "program": "dft"}, "notes": ["The remaining notes are on the crystal's structure and ground state.", "r²SCAN leaves the 4f electron of trivalent Ce at the Fermi level, which can make an insulator a metal. A partly filled 4f shell has several states in r²SCAN, and a calculation can end in one that is up to 0.1 eV per atom above the lowest.", "r²SCAN can give a metal moments that are too large, or that the real one lacks, and can choose the wrong order."], "structure": {"cell": {"a": 7.493, "b": 15.227, "c": 8.086}, "sites": [["Li", "4c", 0.1653, 0.25, 0.0369], ["Ce", "8d", 0.021, 0.5998, 0.6877], ["Ce", "8d", 0.173, 0.6285, 0.1824], ["Ge", "4c", 0.019, 0.25, 0.5755], ["Ge", "4c", 0.2752, 0.25, 0.3701], ["Ge", "8d", 0.1576, 0.0353, 0.972]], "relaxed_in": "r²SCAN", "starting_structure": "a calculated one from the Materials Project"}, "ground_state": {"method": "r²SCAN", "program": "dft", "energy_above_hull_meV_per_atom": 0, "magnetic_order": "ferromagnetic"}, "notes_on_the_results": {"notes": ["The electrons settled in another state when they were calculated again."]}, "run_times": {"this_calculation": ["r²SCAN single point with electric field gradients, with its SCF unconverged, 4 runs (36 atoms, 120 k-points, spin-polarised): 20 to 32 min each on 16 vCPUs (Intel Xeon), summing to 1.8 h.", "r²SCAN single point with electric field gradients, 2 runs (36 atoms, 120 k-points, spin-polarised): 63 min to 2.2 h each on 32 vCPUs (Intel Xeon).", "Together these used 134 vCPU-hours."]}}